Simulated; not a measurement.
{"formula": "La2Si2O7", "space_group": "P-1", "property": "surface energy and band edges", "of": {"face": "(0 0 1)", "terminations": ["O, with LaO3 at 0.47 Å beneath it as cut", "O, with O at 0.56 Å and LaO2 at 0.70 Å beneath it as cut"]}, "method": {"name": "r²SCAN on a slab, with HSE06 for the band edges that are marked so", "program": "dft", "known_error": "In our tests on ten faces, ionisation energies were on average 0.4 eV off in HSE06 and 0.8 in r²SCAN, and up to 1.1 and 1.7 too low (MgO), and seven faces' affinities 0.3 and 0.4 eV off on average, and up to 0.9 and 1.2; the surface energy is untested."}, "notes": ["The band edges are the crystal's own, and leave out the face's states in the gap, which either side may hold.", "The cut breaks 19.2 La–O (2.41 to 3.18 Å) bonds per nm², for the two new faces together.", "The slab's two sides differ, so its energy and stress are their means, and any pair of numbers is in the order of the terminations.", "The slab is bare and stoichiometric. A learned potential (PET-OMat) chose its cut and starting positions, from which r²SCAN relaxed it, with its middle held. A reconstruction may have been missed.", "The remaining notes are on the crystal's structure and ground state.", "The gap in r²SCAN is typically 20 to 30% too narrow, by our tests."], "structure": {"cell": {"a": 6.821, "b": 6.875, "c": 12.517, "alpha": 82.84, "beta": 88.3, "gamma": 88.88}, "sites": [["La", "2i", 0.0809, 0.3337, 0.1558], ["La", "2i", 0.2377, 0.7152, 0.3518], ["La", "2i", 0.3226, 0.2631, 0.8615], ["La", "2i", 0.3693, 0.8672, 0.6394], ["Si", "2i", 0.1625, 0.8141, 0.0885], ["Si", "2i", 0.1634, 0.1942, 0.4118], ["Si", "2i", 0.2268, 0.3956, 0.6068], ["Si", "2i", 0.4301, 0.7844, 0.8962], ["O", "2i", 0.0037, 0.3266, 0.9517], ["O", "2i", 0.0183, 0.8663, 0.6546], ["O", "2i", 0.0608, 0.9815, 0.15], ["O", "2i", 0.0766, 0.4155, 0.7086], ["O", "2i", 0.0926, 0.2833, 0.5242], ["O", "2i", 0.2937, 0.6384, 0.8385], ["O", "2i", 0.2974, 0.3521, 0.3363], ["O", "2i", 0.2995, 0.9035, 0.9827], ["O", "2i", 0.3035, 0.5971, 0.5423], ["O", "2i", 0.3086, 0.6699, 0.1656], ["O", "2i", 0.3072, 0.0053, 0.447], ["O", "2i", 0.3804, 0.3151, 0.045], ["O", "2i", 0.4026, 0.2505, 0.6531], ["O", "2i", 0.4885, 0.9622, 0.804]], "relaxed_in": "r²SCAN", "starting_structure": "a measured one from the Crystallography Open Database", "slab": {"atoms": 88, "thickness_A": 24.8, "surface_cell": {"a": 6.82, "b": 6.88, "gamma": 88.9}}}, "values": {"mean_surface_energy_J_per_m2": 0.78, "ionisation_energy_eV": [6.63, 6.21], "electron_affinity_eV": [1.26, 0.84], "ionisation_energy_hse06_eV": [7.38, 6.93], "electron_affinity_hse06_eV": [0.54, 0.09], "filled_surface_states_above_valence_top_eV": 0.46, "empty_surface_states_below_conduction_bottom_eV": 0.36, "mean_tensile_surface_stress_averaged_over_directions_N_per_m": 0.9, "outer_atoms_move_out_from_slab_middle_A": [{"O": 0.04}, {"O": -0.08}]}, "ground_state": {"method": "r²SCAN", "program": "dft", "energy_above_hull_meV_per_atom": 0, "magnetic_order": "none"}, "run_times": {"this_property": ["The learned potential PET-OMat, first guess at the structure, which DFT may not use (44 atoms): 15 s on 4 vCPUs (Intel Xeon).", "The learned potential PET-OMat, screening and relaxations of candidate slabs, 4 runs: from 4.0 min (at most 128 atoms, 1 face) to 20 min (at most 200 atoms, 9 faces) on 16 vCPUs (AMD EPYC), summing to 39 min.", "r²SCAN relaxation in a fixed cell, 8 runs (cell with vacuum): from 2.9 min (44 atoms, 9 k-points, 5 steps) to 15 min (132 atoms, 6 k-points, 11 steps) on 16 vCPUs, summing to 61 min.", "r²SCAN single point, 15 runs: from 8 s (44 atoms, 18 k-points) to 1.9 min (132 atoms, 6 k-points, cell with vacuum) on 16 vCPUs, summing to 12 min.", "r²SCAN single point (44 atoms, 4 k-points, cell with vacuum): 69 s on 4 vCPUs (Intel Xeon).", "r²SCAN single point with band energies, 6 runs: from 9 s (44 atoms, 18 k-points, bands at 1 k-point) to 13 min (132 atoms, 6 k-points, bands at 17 k-points, cell with vacuum) on 16 vCPUs, summing to 38 min.", "HSE06 single point with band energies (44 atoms, 12 k-points, bands at 4 k-points): 7.3 min on 16 vCPUs (AMD EPYC).", "HSE06 single point (88 atoms, 2 k-points, cell with vacuum): 15 min on 32 vCPUs (AMD EPYC).", "HSE06 single point, 3 runs (cell with vacuum): from 10 min (44 atoms, 4 k-points) to 61 min (88 atoms, 2 k-points) on 16 vCPUs (AMD EPYC), summing to 1.8 h.", "Together these used 79 vCPU-hours.", "These runs were for 4 cuts of its faces together."]}}